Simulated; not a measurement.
{"formula": "MnGa3", "space_group": "P4_2/mnm", "property": "surface energy and work function", "of": {"face": "(1 0 0)", "termination": "half a plane of Ga, with Mn at 0.89 Å beneath it as cut"}, "method": {"name": "r²SCAN on a slab", "program": "dft", "known_error": "In our r²SCAN tests on four faces of Fe and Ni, work functions were 0.25 to 1.0 eV too low, and Fe's mean surface energy matched measurement; other magnets' are untested."}, "notes": ["The slab was started in the crystal's magnetic order, and no other was tried at the face.", "The surface stress is rough: in our test on one face of a metal, it went from 0.8 to 1.9 N/m with the mesh and the thickness.", "The moments are sizes, for each element's outermost atoms, however deep those lie. Each is within a sphere whose radius is about 0.4 of its atom's shortest bond, so a change in that bond at the face changes the value by that alone.", "The cut leaves half of one plane on each side, and a face that ends in a whole plane can have very different values.", "The cut breaks 23.6 Ga–Ga (2.86 to 2.92 Å), 14.2 Mn–Ga (2.41 to 2.52 Å) and 2.4 Mn–Mn (2.53 Å) bonds per nm², for the two new faces together.", "The slab is bare and stoichiometric. A learned potential (PET-OMat) chose its cut and starting positions, from which r²SCAN relaxed it. A reconstruction may have been missed, and no other thickness was tried.", "The remaining notes are on the crystal's structure and ground state.", "r²SCAN can give a metal moments that are too large, or that the real one lacks, and can choose the wrong order."], "caution": "Some of these results are doubtful; see the notes after them.", "values": {"surface_energy_J_per_m2": 1.11, "work_function_eV": 4.17, "tensile_surface_stress_averaged_over_directions_N_per_m": 0.6, "outer_atoms_move_out_from_slab_middle_A": {"Ga": -0.97}, "moment_within_spheres_of_topmost_atoms_μB": {"Mn": 3.78}, "their_moment_within_spheres_in_the_crystal_μB": {"Mn": 2.08}}, "structure": {"cell": {"a": 6.276, "c": 6.739}, "sites": [["Mn", "4f", 0.1427, 0.1427, 0], ["Ga", "4c", 0, 0.5, 0], ["Ga", "8j", 0.3368, 0.3368, 0.2579]], "relaxed_in": "r²SCAN", "starting_structure": "a calculated one, made by putting other elements into a structure from the Materials Project or the Crystallography Open Database and relaxing it with the learned potential PET-OMat", "slab": {"atoms": 64, "thickness_A": 12.6, "surface_cell": {"a": 9.21, "b": 9.21, "gamma": 85.9}}}, "ground_state": {"method": "r²SCAN", "program": "dft", "energy_above_hull_meV_per_atom": 66, "magnetic_order": "antiferromagnetic"}, "notes_on_the_results": {"notes": ["Relaxing forms new Ga–Ga bonds of 2.41 Å in place of severed ones.", "It moves Ga atoms by up to 2.4 Å, so the values are of a face that has rearranged, and may no longer end as it was cut.", "Another cut of this face gives 1.2 J/m², as the mean of its two sides.", "The remaining notes are on the crystal's structure and ground state.", "Learned potentials relaxed some other structures of this formula and put them higher, and DFT didn't calculate them, so one may still be lower."]}, "run_times": {"this_property": ["The learned potential PET-OMat, first guess at the structure, which DFT may not use (16 atoms): 10 s on 4 vCPUs (AMD EPYC).", "The learned potential PET-OMat, screening and relaxations of candidate slabs, 3 runs (at most 96 atoms): from 47 s (1 face) to 6.6 min (13 faces) on 16 vCPUs, summing to 8.9 min.", "r²SCAN relaxation in a fixed cell, 5 runs (spin-polarised, cell with vacuum): from 3.6 min (32 atoms, 36 k-points, 10 steps) to 15 min (64 atoms, 16 k-points, 21 steps) on 16 vCPUs (AMD EPYC), summing to 34 min.", "r²SCAN single point, 9 runs (spin-polarised): from 48 s (16 atoms, 810 k-points) to 4.7 min (64 atoms, 36 k-points, cell with vacuum) on 16 vCPUs (AMD EPYC), summing to 23 min.", "Together these used 17 vCPU-hours.", "These runs were for 5 cuts of its faces together."]}}